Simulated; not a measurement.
{"formula": "Mn3Ni", "space_group": "Fm-3m", "property": "Bader charges", "method": {"name": "r²SCAN, with Bader's analysis of the density", "program": "our DFT code", "known_error": "In our tests on over 100 crystals, our DFT code's and VASP's mean charges of an element differed by 0.01 e in the median, and by about 0.3 e at most, in perchlorates, where our DFT code's match a calculation with all the electrons."}, "notes": ["Sites are numbered by element in the order of the structure's list, and are given only where an element's atoms differ by 0.05 e or more.", "A Bader charge is not an oxidation state: in a salt it's usually smaller, and in an alloy it also counts how the atoms share the space.", "Our own script averages the atoms' charges, and gives any maximum of the density on a bond between two like atoms of a non-metal or metalloid to those atoms.", "Electrons between the atoms, as in an electride, count as an atom's unless the density has a maximum there.", "The remaining notes are on the crystal's structure and ground state.", "r²SCAN can give a metal moments that are too large, or that the real one lacks, and can choose the wrong order.", "r²SCAN's large moments on Mn made several metals' volumes over 5% too large in our tests."], "caution": "The crystal's structure or ground state is in some doubt; see the notes after the results.", "structure": {"cell": {"a": 5.967}, "sites": [["Mn", "4a", 0, 0, 0], ["Mn", "8c", 0.25, 0.25, 0.25], ["Ni", "4b", 0.5, 0.5, 0.5]], "relaxed_in": "r²SCAN", "starting_structure": "a calculated one from the Alexandria database"}, "values": {"mean_charges_e": {"Mn": 0.26, "Ni": -0.77}, "charges_of_unlike_sites_e": {"Mn1": 0.14, "Mn2": 0.32}, "mean_basin_volumes_Å3": {"Mn": 12.8, "Ni": 14.8}}, "ground_state": {"method": "r²SCAN", "program": "our DFT code", "energy_above_hull_meV_per_atom": 28, "magnetic_order": "ferrimagnetic"}, "notes_on_the_results": {"notes": ["The remaining notes are on the crystal's structure and ground state.", "The crystal's relaxation moved far from the starting structure.", "The crystal's relaxation began in space group I4/mmm with 4 atoms in the primitive cell, and ended within 0.03 Å of the higher symmetry of space group Fm-3m.", "Another structure of this formula, one built by analogy with a form of Mn₃Fe, in space group P4/mmm, lies 21 meV per atom below the crystal."]}, "run_times": {"this_property": ["Our DFT code, r²SCAN single point with Bader charges (4 atoms, 16×16×16 k-mesh, spin-polarised): 32 s on 4 vCPUs (AMD EPYC)."]}}